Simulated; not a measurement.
{"series": "Quadrupole couplings: single H atoms in oxygen vacancies in amorphous In–Zn oxide (In:Zn = 5:1)", "what_changes": "the site", "about": "These values are gathered from the members' own records, and the series may have further members that aren't given here. A pair of members is compared in the methods that have both. The methods disagree on it if two put it in opposite orders, each by more than any stated margin, and it's otherwise too close to tell if one is within that margin. Signs are counted likewise. A percentage is null where the mean size is within the margin. Agreement between methods doesn't show that they're right.", "quantities": [{"quantity": "the size of ²H's C_Q at an H on metal at charge −1 (with two electrons trapped on metals), in MHz", "methods_and_checks": ["Plane-wave PAW DFT in VASP 6.6.1, with the potentials In_d, Ga_d_GW, Zn, O and H, at 450 eV, in a periodic amorphous cell of about 72 metal atoms, made self-consistent at the one k-point (¼, ¼, ¼). Each run begins with a rough one in PBEsol, which in a charged cell gives a BRMIX warning, as it starts from neutral atoms. Every run is a single point at a structure that r²SCAN relaxed in our DFT code, in a cell that a learned potential had quenched. A defect's structure is a minimum from a search about one site. It needn't be the lowest there, nor its charge the stable one. The cell has one defect for about 100 O, and a uniform background cancels any charge. Its O are matched to the perfect film's by the least movement, which also names any vacant site, and a distance from the defect is from the nearest of that site and its H. r²SCAN and LAK are meta-GGAs, and HSE06 is a screened hybrid. A quadrupole coupling, as NMR sees it, is C_Q = eQV_zz/h, where V_zz is the largest principal value in size of the electric field gradient at the nucleus, with the atoms at rest and no spin. η is that tensor's asymmetry, from 0 to 1, and near 1 the sign of C_Q means little. Q is 2.85783 for ²H, −25.58 for ¹⁷O, 772 for ¹¹⁵In, 107 for ⁷¹Ga and 122 for ⁶⁷Zn, in mb (Pyykkö, Mol. Phys. 116, 1328, 2018), the last good to 8%. The cores are frozen, so their polarisation is left out. The atoms described are any H, any hydroxyl's O, the nearest metal to any H on metal and, where electrons are trapped, the nearby metal or pair of metals whose spheres gain most s electrons in r²SCAN. Beside an H, those must also match the metals that hold the electrons in our DFT code. If that leaves no O or no metal, the most changed one is added, which is that within 4 Å whose 1s level the defect moves most, up or down. In, Ga and Zn count as bonded to O within 2.65, 2.35 and 2.5 Å, and to H within 2.45, 2.2 and 2.25, and H to O within 1.3. Against PySCF's r²SCAN with all electrons in 11 small molecules, the gradients at In, Ga and Zn were on average 10 to 12% too small with the usual potentials, and 2 to 4% with semicore ones, which free the next s and p shells. With either they were about 4% too small at O, and 3% too large at H. In four cells of amorphous InGaZnO₄, semicore potentials raised In's by 10%, Ga's by 9% and Zn's by 4%. No value here is corrected for that. In five defects' cells with the usual potentials, a cutoff of 600 eV or four k-points moved an element's in r²SCAN by under 1% on average. No larger cell was tried, and no second code has repeated a film. Against seven measured couplings of Zn, Ga and O in crystalline oxides and hydroxides, r²SCAN's median miss was 20%, which misses our bar of 15%, LAK's 20% and HSE06's 18%. r²SCAN's were 20 to 26% too small at three Ga, 43% at the one Zn, and up to 17% too large at three O. With semicore potentials, which we tried afterwards, its median miss was 18%. We found none at In or H, or in a film."], "members": [{"note": "Its form is shallow in r²SCAN, and may ionise in a larger cell. Its form lies over another that a wider search found at its site. Its form is of a sort that in HSE06 is almost never as stable as charge +1, except in Ga-rich films with no In. Its form relaxes to another structure in HSE06.", "r²SCAN": 0.036, "LAK": 0.038, "HSE06": 0.037}, {"note": "Its form is shallow in r²SCAN, and may ionise in a larger cell. Its form is of a sort that in HSE06 is almost never as stable as charge +1, except in Ga-rich films with no In.", "r²SCAN": 0.053, "LAK": 0.055, "HSE06": 0.053}, {"note": "Its form is of a sort that in HSE06 is almost never as stable as charge +1, except in Ga-rich films with no In.", "r²SCAN": 0.072, "LAK": 0.075, "HSE06": 0.073}, {"note": "Its form is shallow in r²SCAN, and may ionise in a larger cell. Its form is of a sort that in HSE06 is almost never as stable as charge +1, except in Ga-rich films with no In.", "r²SCAN": 0.055}, {"note": "Its form is shallow in r²SCAN, and may ionise in a larger cell. Its form is of a sort that in HSE06 is almost never as stable as charge +1, except in Ga-rich films with no In.", "r²SCAN": 0.06, "LAK": 0.062, "HSE06": 0.062}, {"note": "Its form is shallow in r²SCAN, and may ionise in a larger cell. Its form is of a sort that in HSE06 is almost never as stable as charge +1, except in Ga-rich films with no In.", "r²SCAN": 0.077, "LAK": 0.08, "HSE06": 0.078}, {"note": "Its form is shallow in r²SCAN, and may ionise in a larger cell. Its form is of a sort that in HSE06 is almost never as stable as charge +1, except in Ga-rich films with no In.", "r²SCAN": 0.043, "LAK": 0.044, "HSE06": 0.043}, {"note": "Its form is shallow in r²SCAN, and may ionise in a larger cell. Its form is of a sort that in HSE06 is almost never as stable as charge +1, except in Ga-rich films with no In.", "r²SCAN": 0.074, "LAK": 0.076, "HSE06": 0.076}, {"note": "Its form is shallow in r²SCAN, and may ionise in a larger cell. Its form lies over another that a wider search found at its site. Its form is of a sort that in HSE06 is almost never as stable as charge +1, except in Ga-rich films with no In. Its form relaxes to another structure in HSE06.", "r²SCAN": 0.02, "LAK": 0.02, "HSE06": 0.022}, {"note": "Its form is shallow in r²SCAN, and may ionise in a larger cell. Its form is of a sort that in HSE06 is almost never as stable as charge +1, except in Ga-rich films with no In.", "r²SCAN": 0.067, "LAK": 0.069, "HSE06": 0.069}, {"note": "Its form is shallow in r²SCAN, and may ionise in a larger cell. Its form lies over another that a wider search found at its site. Its form is of a sort that in HSE06 is almost never as stable as charge +1, except in Ga-rich films with no In. Its form relaxes to another structure in HSE06.", "r²SCAN": 0.023, "LAK": 0.024, "HSE06": 0.024}, {"note": "Its form is of a sort that in HSE06 is almost never as stable as charge +1, except in Ga-rich films with no In. Its form relaxes to another structure in HSE06.", "HSE06": 0.05}, {"note": "Its form is of a sort that in HSE06 is almost never as stable as charge +1, except in Ga-rich films with no In.", "r²SCAN": 0.046, "LAK": 0.048, "HSE06": 0.047}]}, {"quantity": "the size of ²H's C_Q at an H on metal at charge +1, in MHz", "methods_and_checks": ["Plane-wave PAW DFT in VASP 6.6.1, with the potentials In_d, Ga_d_GW, Zn, O and H, at 450 eV, in a periodic amorphous cell of about 72 metal atoms, made self-consistent at the one k-point (¼, ¼, ¼). Each run begins with a rough one in PBEsol, which in a charged cell gives a BRMIX warning, as it starts from neutral atoms. Every run is a single point at a structure that r²SCAN relaxed in our DFT code, in a cell that a learned potential had quenched. A defect's structure is a minimum from a search about one site. It needn't be the lowest there, nor its charge the stable one. The cell has one defect for about 100 O, and a uniform background cancels any charge. Its O are matched to the perfect film's by the least movement, which also names any vacant site, and a distance from the defect is from the nearest of that site and its H. r²SCAN and LAK are meta-GGAs, and HSE06 is a screened hybrid. A quadrupole coupling, as NMR sees it, is C_Q = eQV_zz/h, where V_zz is the largest principal value in size of the electric field gradient at the nucleus, with the atoms at rest and no spin. η is that tensor's asymmetry, from 0 to 1, and near 1 the sign of C_Q means little. Q is 2.85783 for ²H, −25.58 for ¹⁷O, 772 for ¹¹⁵In, 107 for ⁷¹Ga and 122 for ⁶⁷Zn, in mb (Pyykkö, Mol. Phys. 116, 1328, 2018), the last good to 8%. The cores are frozen, so their polarisation is left out. The atoms described are any H, any hydroxyl's O, the nearest metal to any H on metal and, where electrons are trapped, the nearby metal or pair of metals whose spheres gain most s electrons in r²SCAN. Beside an H, those must also match the metals that hold the electrons in our DFT code. If that leaves no O or no metal, the most changed one is added, which is that within 4 Å whose 1s level the defect moves most, up or down. In, Ga and Zn count as bonded to O within 2.65, 2.35 and 2.5 Å, and to H within 2.45, 2.2 and 2.25, and H to O within 1.3. Against PySCF's r²SCAN with all electrons in 11 small molecules, the gradients at In, Ga and Zn were on average 10 to 12% too small with the usual potentials, and 2 to 4% with semicore ones, which free the next s and p shells. With either they were about 4% too small at O, and 3% too large at H. In four cells of amorphous InGaZnO₄, semicore potentials raised In's by 10%, Ga's by 9% and Zn's by 4%. No value here is corrected for that. In five defects' cells with the usual potentials, a cutoff of 600 eV or four k-points moved an element's in r²SCAN by under 1% on average. No larger cell was tried, and no second code has repeated a film. Against seven measured couplings of Zn, Ga and O in crystalline oxides and hydroxides, r²SCAN's median miss was 20%, which misses our bar of 15%, LAK's 20% and HSE06's 18%. r²SCAN's were 20 to 26% too small at three Ga, 43% at the one Zn, and up to 17% too large at three O. With semicore potentials, which we tried afterwards, its median miss was 18%. We found none at In or H, or in a film."], "members": [{"r²SCAN": 0.048, "LAK": 0.05, "HSE06": 0.05}, {"r²SCAN": 0.04, "LAK": 0.041, "HSE06": 0.04}, {"r²SCAN": 0.046, "LAK": 0.047, "HSE06": 0.048}, {"r²SCAN": 0.048, "LAK": 0.051, "HSE06": 0.05}, {"r²SCAN": 0.043, "LAK": 0.045, "HSE06": 0.044}, {"r²SCAN": 0.078, "LAK": 0.081, "HSE06": 0.081}, {"r²SCAN": 0.041, "LAK": 0.042, "HSE06": 0.042}, {"r²SCAN": 0.032, "LAK": 0.034, "HSE06": 0.033}, {"r²SCAN": 0.04, "LAK": 0.041, "HSE06": 0.042}, {"note": "Its form leaves a lasting rearrangement of the film.", "r²SCAN": 0.034, "LAK": 0.036, "HSE06": 0.035}, {"r²SCAN": 0.045, "LAK": 0.047, "HSE06": 0.047}, {"r²SCAN": 0.048, "LAK": 0.05}, {"r²SCAN": 0.055, "HSE06": 0.056}, {"r²SCAN": 0.032, "LAK": 0.033, "HSE06": 0.033}, {"LAK": 0.061}, {"note": "Its form leaves a lasting rearrangement of the film.", "r²SCAN": 0.068, "LAK": 0.07, "HSE06": 0.069}, {"note": "Its form leaves a lasting rearrangement of the film.", "r²SCAN": 0.014, "LAK": 0.014, "HSE06": 0.014}, {"r²SCAN": 0.039, "LAK": 0.04, "HSE06": 0.041}, {"note": "Its form lies over another that a wider search found at its site."}, {"r²SCAN": 0.063, "LAK": 0.065, "HSE06": 0.064}, {"r²SCAN": 0.041, "LAK": 0.042, "HSE06": 0.043}]}, {"quantity": "the size of ¹¹⁵In's C_Q at the nearest metal to an H on metal at charge +1, in MHz", "methods_and_checks": ["Plane-wave PAW DFT in VASP 6.6.1, with the potentials In_d, Ga_d_GW, Zn, O and H, at 450 eV, in a periodic amorphous cell of about 72 metal atoms, made self-consistent at the one k-point (¼, ¼, ¼). Each run begins with a rough one in PBEsol, which in a charged cell gives a BRMIX warning, as it starts from neutral atoms. Every run is a single point at a structure that r²SCAN relaxed in our DFT code, in a cell that a learned potential had quenched. A defect's structure is a minimum from a search about one site. It needn't be the lowest there, nor its charge the stable one. The cell has one defect for about 100 O, and a uniform background cancels any charge. Its O are matched to the perfect film's by the least movement, which also names any vacant site, and a distance from the defect is from the nearest of that site and its H. r²SCAN and LAK are meta-GGAs, and HSE06 is a screened hybrid. A quadrupole coupling, as NMR sees it, is C_Q = eQV_zz/h, where V_zz is the largest principal value in size of the electric field gradient at the nucleus, with the atoms at rest and no spin. η is that tensor's asymmetry, from 0 to 1, and near 1 the sign of C_Q means little. Q is 2.85783 for ²H, −25.58 for ¹⁷O, 772 for ¹¹⁵In, 107 for ⁷¹Ga and 122 for ⁶⁷Zn, in mb (Pyykkö, Mol. Phys. 116, 1328, 2018), the last good to 8%. The cores are frozen, so their polarisation is left out. The atoms described are any H, any hydroxyl's O, the nearest metal to any H on metal and, where electrons are trapped, the nearby metal or pair of metals whose spheres gain most s electrons in r²SCAN. Beside an H, those must also match the metals that hold the electrons in our DFT code. If that leaves no O or no metal, the most changed one is added, which is that within 4 Å whose 1s level the defect moves most, up or down. In, Ga and Zn count as bonded to O within 2.65, 2.35 and 2.5 Å, and to H within 2.45, 2.2 and 2.25, and H to O within 1.3. Against PySCF's r²SCAN with all electrons in 11 small molecules, the gradients at In, Ga and Zn were on average 10 to 12% too small with the usual potentials, and 2 to 4% with semicore ones, which free the next s and p shells. With either they were about 4% too small at O, and 3% too large at H. In four cells of amorphous InGaZnO₄, semicore potentials raised In's by 10%, Ga's by 9% and Zn's by 4%. No value here is corrected for that. In five defects' cells with the usual potentials, a cutoff of 600 eV or four k-points moved an element's in r²SCAN by under 1% on average. No larger cell was tried, and no second code has repeated a film. Against seven measured couplings of Zn, Ga and O in crystalline oxides and hydroxides, r²SCAN's median miss was 20%, which misses our bar of 15%, LAK's 20% and HSE06's 18%. r²SCAN's were 20 to 26% too small at three Ga, 43% at the one Zn, and up to 17% too large at three O. With semicore potentials, which we tried afterwards, its median miss was 18%. We found none at In or H, or in a film."], "members": [{"r²SCAN": 197.0, "LAK": 197.0, "HSE06": 203.0}, {"member": "cell 1, site 140, In 29 (4 O and 1 H)", "r²SCAN": 193.0, "LAK": 192.0, "HSE06": 201.0}, {"r²SCAN": 155.0, "LAK": 155.0, "HSE06": 162.0}, {"member": "cell 2, site 81, In 57 (5 O and 1 H)", "r²SCAN": 145.0, "LAK": 143.0, "HSE06": 151.0}, {"member": "cell 3, site 108, In 58 (5 O and 1 H)", "LAK": 172.0, "HSE06": 184.0}, {"member": "cell 3, site 139, In 47 (4 O and 1 H)", "r²SCAN": 240.0, "LAK": 237.0, "HSE06": 254.0}, {"member": "cell 4, site 123, In 47 (5 O and 1 H)", "note": "Its form leaves a lasting rearrangement of the film.", "r²SCAN": 151.0, "LAK": 151.0}, {"member": "cell 4, site 76, In 8 (4 O and 1 H)", "r²SCAN": 176.0, "HSE06": 182.0}, {"member": "cell 4, site 96, In 38 (3 O and 1 H)", "r²SCAN": 367.0, "LAK": 364.0, "HSE06": 384.0}, {"member": "cell 5, site 113, In 50 (4 O and 1 H)", "r²SCAN": 151.0, "LAK": 149.0}, {"r²SCAN": 331.0, "LAK": 325.0, "HSE06": 347.0}, {"note": "Its form lies over another that a wider search found at its site."}, {"member": "cell 7, site 123, In 47 (4 O and 1 H)", "r²SCAN": 318.0, "LAK": 317.0, "HSE06": 334.0}, {"member": "cell 7, site 89, In 4 (5 O and 1 H)", "HSE06": 182.0}]}, {"quantity": "the size of ¹¹⁵In's C_Q at a metal with a share of the trapped electrons at charge −1 (with two electrons trapped on metals), in MHz", "methods_and_checks": ["Plane-wave PAW DFT in VASP 6.6.1, with the potentials In_d, Ga_d_GW, Zn, O and H, at 450 eV, in a periodic amorphous cell of about 72 metal atoms, made self-consistent at the one k-point (¼, ¼, ¼). Each run begins with a rough one in PBEsol, which in a charged cell gives a BRMIX warning, as it starts from neutral atoms. Every run is a single point at a structure that r²SCAN relaxed in our DFT code, in a cell that a learned potential had quenched. A defect's structure is a minimum from a search about one site. It needn't be the lowest there, nor its charge the stable one. The cell has one defect for about 100 O, and a uniform background cancels any charge. Its O are matched to the perfect film's by the least movement, which also names any vacant site, and a distance from the defect is from the nearest of that site and its H. r²SCAN and LAK are meta-GGAs, and HSE06 is a screened hybrid. A quadrupole coupling, as NMR sees it, is C_Q = eQV_zz/h, where V_zz is the largest principal value in size of the electric field gradient at the nucleus, with the atoms at rest and no spin. η is that tensor's asymmetry, from 0 to 1, and near 1 the sign of C_Q means little. Q is 2.85783 for ²H, −25.58 for ¹⁷O, 772 for ¹¹⁵In, 107 for ⁷¹Ga and 122 for ⁶⁷Zn, in mb (Pyykkö, Mol. Phys. 116, 1328, 2018), the last good to 8%. The cores are frozen, so their polarisation is left out. The atoms described are any H, any hydroxyl's O, the nearest metal to any H on metal and, where electrons are trapped, the nearby metal or pair of metals whose spheres gain most s electrons in r²SCAN. Beside an H, those must also match the metals that hold the electrons in our DFT code. If that leaves no O or no metal, the most changed one is added, which is that within 4 Å whose 1s level the defect moves most, up or down. In, Ga and Zn count as bonded to O within 2.65, 2.35 and 2.5 Å, and to H within 2.45, 2.2 and 2.25, and H to O within 1.3. Against PySCF's r²SCAN with all electrons in 11 small molecules, the gradients at In, Ga and Zn were on average 10 to 12% too small with the usual potentials, and 2 to 4% with semicore ones, which free the next s and p shells. With either they were about 4% too small at O, and 3% too large at H. In four cells of amorphous InGaZnO₄, semicore potentials raised In's by 10%, Ga's by 9% and Zn's by 4%. No value here is corrected for that. In five defects' cells with the usual potentials, a cutoff of 600 eV or four k-points moved an element's in r²SCAN by under 1% on average. No larger cell was tried, and no second code has repeated a film. Against seven measured couplings of Zn, Ga and O in crystalline oxides and hydroxides, r²SCAN's median miss was 20%, which misses our bar of 15%, LAK's 20% and HSE06's 18%. r²SCAN's were 20 to 26% too small at three Ga, 43% at the one Zn, and up to 17% too large at three O. With semicore potentials, which we tried afterwards, its median miss was 18%. We found none at In or H, or in a film."], "members": [{"note": "Its form is shallow in r²SCAN, and may ionise in a larger cell. Its form lies over another that a wider search found at its site. Its form is of a sort that in HSE06 is almost never as stable as charge +1, except in Ga-rich films with no In. Its form relaxes to another structure in HSE06.", "r²SCAN": 221.0, "LAK": 234.0, "HSE06": 239.0}, {"note": "Its form is shallow in r²SCAN, and may ionise in a larger cell. Its form is of a sort that in HSE06 is almost never as stable as charge +1, except in Ga-rich films with no In.", "r²SCAN": 292.0, "LAK": 307.0, "HSE06": 320.0}, {"note": "Its form is shallow in r²SCAN, and may ionise in a larger cell. Its form is of a sort that in HSE06 is almost never as stable as charge +1, except in Ga-rich films with no In.", "r²SCAN": 231.0, "LAK": 233.0, "HSE06": 241.0}, {"member": "cell 2, site 81, In 30 (3 O)", "note": "Its form is of a sort that in HSE06 is almost never as stable as charge +1, except in Ga-rich films with no In.", "r²SCAN": 221.0, "LAK": 232.0, "HSE06": 237.0}, {"member": "cell 2, site 81, In 57 (4 O)", "note": "Its form is of a sort that in HSE06 is almost never as stable as charge +1, except in Ga-rich films with no In.", "r²SCAN": 179.0, "LAK": 193.0}, {"member": "cell 3, site 108, In 39 (4 O)", "note": "Its form is shallow in r²SCAN, and may ionise in a larger cell. Its form is of a sort that in HSE06 is almost never as stable as charge +1, except in Ga-rich films with no In.", "LAK": 150.0, "HSE06": 164.0}, {"member": "cell 3, site 108, In 45 (4 O)", "note": "Its form is shallow in r²SCAN, and may ionise in a larger cell. Its form is of a sort that in HSE06 is almost never as stable as charge +1, except in Ga-rich films with no In.", "r²SCAN": 215.0, "LAK": 232.0, "HSE06": 237.0}, {"member": "cell 4, site 96, In 11 (5 O)", "note": "Its form is shallow in r²SCAN, and may ionise in a larger cell. Its form is of a sort that in HSE06 is almost never as stable as charge +1, except in Ga-rich films with no In.", "r²SCAN": 191.0, "LAK": 189.0, "HSE06": 199.0}, {"member": "cell 4, site 96, In 50 (3 O)", "note": "Its form is shallow in r²SCAN, and may ionise in a larger cell. Its form is of a sort that in HSE06 is almost never as stable as charge +1, except in Ga-rich films with no In.", "r²SCAN": 347.0, "LAK": 363.0, "HSE06": 365.0}, {"member": "cell 5, site 113, In 1 (3 O)", "note": "Its form is shallow in r²SCAN, and may ionise in a larger cell. Its form is of a sort that in HSE06 is almost never as stable as charge +1, except in Ga-rich films with no In.", "r²SCAN": 416.0, "LAK": 431.0, "HSE06": 440.0}, {"note": "Its form is shallow in r²SCAN, and may ionise in a larger cell. Its form is of a sort that in HSE06 is almost never as stable as charge +1, except in Ga-rich films with no In.", "r²SCAN": 302.0, "LAK": 319.0, "HSE06": 326.0}, {"note": "Its form is shallow in r²SCAN, and may ionise in a larger cell. Its form is of a sort that in HSE06 is almost never as stable as charge +1, except in Ga-rich films with no In.", "r²SCAN": 183.0, "LAK": 197.0, "HSE06": 199.0}, {"member": "cell 6, site 100, In 8 (4 O)", "note": "Its form is shallow in r²SCAN, and may ionise in a larger cell. Its form is of a sort that in HSE06 is almost never as stable as charge +1, except in Ga-rich films with no In.", "r²SCAN": 219.0, "LAK": 227.0, "HSE06": 234.0}, {"member": "cell 6, site 133, In 49 (4 O)", "note": "Its form is shallow in r²SCAN, and may ionise in a larger cell. Its form lies over another that a wider search found at its site. Its form is of a sort that in HSE06 is almost never as stable as charge +1, except in Ga-rich films with no In. Its form relaxes to another structure in HSE06.", "r²SCAN": 257.0, "LAK": 277.0, "HSE06": 275.0}, {"member": "cell 6, site 158, In 15 (5 O)", "note": "Its form is shallow in r²SCAN, and may ionise in a larger cell. Its form is of a sort that in HSE06 is almost never as stable as charge +1, except in Ga-rich films with no In.", "r²SCAN": 308.0, "LAK": 320.0, "HSE06": 332.0}, {"note": "Its form is shallow in r²SCAN, and may ionise in a larger cell. Its form lies over another that a wider search found at its site. Its form is of a sort that in HSE06 is almost never as stable as charge +1, except in Ga-rich films with no In. Its form relaxes to another structure in HSE06.", "r²SCAN": 266.0, "LAK": 280.0, "HSE06": 279.0}, {"note": "Its form is shallow in r²SCAN, and may ionise in a larger cell. Its form lies over another that a wider search found at its site. Its form is of a sort that in HSE06 is almost never as stable as charge +1, except in Ga-rich films with no In. Its form relaxes to another structure in HSE06.", "r²SCAN": 297.0, "LAK": 304.0, "HSE06": 313.0}, {"note": "Its form is of a sort that in HSE06 is almost never as stable as charge +1, except in Ga-rich films with no In. Its form relaxes to another structure in HSE06."}, {"note": "Its form is of a sort that in HSE06 is almost never as stable as charge +1, except in Ga-rich films with no In. Its form relaxes to another structure in HSE06."}, {"member": "cell 7, site 89, In 30 (3 O)", "note": "Its form is of a sort that in HSE06 is almost never as stable as charge +1, except in Ga-rich films with no In.", "r²SCAN": 168.0, "LAK": 176.0}, {"member": "cell 7, site 89, In 4 (4 O and 1 H)", "note": "Its form is of a sort that in HSE06 is almost never as stable as charge +1, except in Ga-rich films with no In.", "r²SCAN": 284.0, "LAK": 298.0, "HSE06": 304.0}]}, {"quantity": "the size of ¹¹⁵In's C_Q at the nearest metal to an H on metal at charge −1 (with two electrons trapped on metals), in MHz", "methods_and_checks": ["Plane-wave PAW DFT in VASP 6.6.1, with the potentials In_d, Ga_d_GW, Zn, O and H, at 450 eV, in a periodic amorphous cell of about 72 metal atoms, made self-consistent at the one k-point (¼, ¼, ¼). Each run begins with a rough one in PBEsol, which in a charged cell gives a BRMIX warning, as it starts from neutral atoms. Every run is a single point at a structure that r²SCAN relaxed in our DFT code, in a cell that a learned potential had quenched. A defect's structure is a minimum from a search about one site. It needn't be the lowest there, nor its charge the stable one. The cell has one defect for about 100 O, and a uniform background cancels any charge. Its O are matched to the perfect film's by the least movement, which also names any vacant site, and a distance from the defect is from the nearest of that site and its H. r²SCAN and LAK are meta-GGAs, and HSE06 is a screened hybrid. A quadrupole coupling, as NMR sees it, is C_Q = eQV_zz/h, where V_zz is the largest principal value in size of the electric field gradient at the nucleus, with the atoms at rest and no spin. η is that tensor's asymmetry, from 0 to 1, and near 1 the sign of C_Q means little. Q is 2.85783 for ²H, −25.58 for ¹⁷O, 772 for ¹¹⁵In, 107 for ⁷¹Ga and 122 for ⁶⁷Zn, in mb (Pyykkö, Mol. Phys. 116, 1328, 2018), the last good to 8%. The cores are frozen, so their polarisation is left out. The atoms described are any H, any hydroxyl's O, the nearest metal to any H on metal and, where electrons are trapped, the nearby metal or pair of metals whose spheres gain most s electrons in r²SCAN. Beside an H, those must also match the metals that hold the electrons in our DFT code. If that leaves no O or no metal, the most changed one is added, which is that within 4 Å whose 1s level the defect moves most, up or down. In, Ga and Zn count as bonded to O within 2.65, 2.35 and 2.5 Å, and to H within 2.45, 2.2 and 2.25, and H to O within 1.3. Against PySCF's r²SCAN with all electrons in 11 small molecules, the gradients at In, Ga and Zn were on average 10 to 12% too small with the usual potentials, and 2 to 4% with semicore ones, which free the next s and p shells. With either they were about 4% too small at O, and 3% too large at H. In four cells of amorphous InGaZnO₄, semicore potentials raised In's by 10%, Ga's by 9% and Zn's by 4%. No value here is corrected for that. In five defects' cells with the usual potentials, a cutoff of 600 eV or four k-points moved an element's in r²SCAN by under 1% on average. No larger cell was tried, and no second code has repeated a film. Against seven measured couplings of Zn, Ga and O in crystalline oxides and hydroxides, r²SCAN's median miss was 20%, which misses our bar of 15%, LAK's 20% and HSE06's 18%. r²SCAN's were 20 to 26% too small at three Ga, 43% at the one Zn, and up to 17% too large at three O. With semicore potentials, which we tried afterwards, its median miss was 18%. We found none at In or H, or in a film."], "members": [{"note": "Its form is shallow in r²SCAN, and may ionise in a larger cell. Its form lies over another that a wider search found at its site. Its form is of a sort that in HSE06 is almost never as stable as charge +1, except in Ga-rich films with no In. Its form relaxes to another structure in HSE06.", "r²SCAN": 152.0, "LAK": 152.0}, {"note": "Its form is shallow in r²SCAN, and may ionise in a larger cell. Its form is of a sort that in HSE06 is almost never as stable as charge +1, except in Ga-rich films with no In.", "r²SCAN": 400.0, "LAK": 400.0, "HSE06": 425.0}, {"member": "cell 2, site 81, In 40 (6 O and 1 H)", "note": "Its form is of a sort that in HSE06 is almost never as stable as charge +1, except in Ga-rich films with no In.", "r²SCAN": 427.0, "LAK": 425.0, "HSE06": 448.0}, {"member": "cell 3, site 108, In 10 (5 O and 1 H)", "note": "Its form is shallow in r²SCAN, and may ionise in a larger cell. Its form is of a sort that in HSE06 is almost never as stable as charge +1, except in Ga-rich films with no In.", "r²SCAN": 235.0, "LAK": 235.0, "HSE06": 243.0}, {"member": "cell 4, site 96, In 38 (4 O and 1 H)", "note": "Its form is shallow in r²SCAN, and may ionise in a larger cell. Its form is of a sort that in HSE06 is almost never as stable as charge +1, except in Ga-rich films with no In.", "r²SCAN": 321.0, "LAK": 319.0, "HSE06": 334.0}, {"member": "cell 5, site 113, In 50 (4 O and 1 H)", "note": "Its form is shallow in r²SCAN, and may ionise in a larger cell. Its form is of a sort that in HSE06 is almost never as stable as charge +1, except in Ga-rich films with no In.", "r²SCAN": 171.0, "LAK": 167.0, "HSE06": 177.0}, {"note": "Its form is shallow in r²SCAN, and may ionise in a larger cell. Its form is of a sort that in HSE06 is almost never as stable as charge +1, except in Ga-rich films with no In.", "r²SCAN": 172.0, "LAK": 170.0, "HSE06": 179.0}, {"member": "cell 6, site 100, In 9 (4 O and 1 H)", "note": "Its form is shallow in r²SCAN, and may ionise in a larger cell. Its form is of a sort that in HSE06 is almost never as stable as charge +1, except in Ga-rich films with no In.", "r²SCAN": 341.0, "LAK": 339.0, "HSE06": 359.0}, {"note": "Its form is shallow in r²SCAN, and may ionise in a larger cell. Its form lies over another that a wider search found at its site. Its form is of a sort that in HSE06 is almost never as stable as charge +1, except in Ga-rich films with no In. Its form relaxes to another structure in HSE06.", "r²SCAN": 327.0, "LAK": 320.0, "HSE06": 345.0}, {"note": "Its form is of a sort that in HSE06 is almost never as stable as charge +1, except in Ga-rich films with no In. Its form relaxes to another structure in HSE06."}, {"member": "cell 7, site 89, In 18 (4 O and 1 H)", "note": "Its form is of a sort that in HSE06 is almost never as stable as charge +1, except in Ga-rich films with no In.", "r²SCAN": 298.0, "LAK": 296.0, "HSE06": 313.0}]}, {"quantity": "the size of ¹⁷O's C_Q at the most changed O within 4 Å at charge −1 (with two electrons trapped on metals), in MHz", "methods_and_checks": ["Plane-wave PAW DFT in VASP 6.6.1, with the potentials In_d, Ga_d_GW, Zn, O and H, at 450 eV, in a periodic amorphous cell of about 72 metal atoms, made self-consistent at the one k-point (¼, ¼, ¼). Each run begins with a rough one in PBEsol, which in a charged cell gives a BRMIX warning, as it starts from neutral atoms. Every run is a single point at a structure that r²SCAN relaxed in our DFT code, in a cell that a learned potential had quenched. A defect's structure is a minimum from a search about one site. It needn't be the lowest there, nor its charge the stable one. The cell has one defect for about 100 O, and a uniform background cancels any charge. Its O are matched to the perfect film's by the least movement, which also names any vacant site, and a distance from the defect is from the nearest of that site and its H. r²SCAN and LAK are meta-GGAs, and HSE06 is a screened hybrid. A quadrupole coupling, as NMR sees it, is C_Q = eQV_zz/h, where V_zz is the largest principal value in size of the electric field gradient at the nucleus, with the atoms at rest and no spin. η is that tensor's asymmetry, from 0 to 1, and near 1 the sign of C_Q means little. Q is 2.85783 for ²H, −25.58 for ¹⁷O, 772 for ¹¹⁵In, 107 for ⁷¹Ga and 122 for ⁶⁷Zn, in mb (Pyykkö, Mol. Phys. 116, 1328, 2018), the last good to 8%. The cores are frozen, so their polarisation is left out. The atoms described are any H, any hydroxyl's O, the nearest metal to any H on metal and, where electrons are trapped, the nearby metal or pair of metals whose spheres gain most s electrons in r²SCAN. Beside an H, those must also match the metals that hold the electrons in our DFT code. If that leaves no O or no metal, the most changed one is added, which is that within 4 Å whose 1s level the defect moves most, up or down. In, Ga and Zn count as bonded to O within 2.65, 2.35 and 2.5 Å, and to H within 2.45, 2.2 and 2.25, and H to O within 1.3. Against PySCF's r²SCAN with all electrons in 11 small molecules, the gradients at In, Ga and Zn were on average 10 to 12% too small with the usual potentials, and 2 to 4% with semicore ones, which free the next s and p shells. With either they were about 4% too small at O, and 3% too large at H. In four cells of amorphous InGaZnO₄, semicore potentials raised In's by 10%, Ga's by 9% and Zn's by 4%. No value here is corrected for that. In five defects' cells with the usual potentials, a cutoff of 600 eV or four k-points moved an element's in r²SCAN by under 1% on average. No larger cell was tried, and no second code has repeated a film. Against seven measured couplings of Zn, Ga and O in crystalline oxides and hydroxides, r²SCAN's median miss was 20%, which misses our bar of 15%, LAK's 20% and HSE06's 18%. r²SCAN's were 20 to 26% too small at three Ga, 43% at the one Zn, and up to 17% too large at three O. With semicore potentials, which we tried afterwards, its median miss was 18%. We found none at In or H, or in a film."], "members": [{"note": "Its form is shallow in r²SCAN, and may ionise in a larger cell. Its form lies over another that a wider search found at its site. Its form is of a sort that in HSE06 is almost never as stable as charge +1, except in Ga-rich films with no In. Its form relaxes to another structure in HSE06.", "r²SCAN": 3.82, "LAK": 3.47, "HSE06": 4.09}, {"note": "Its form is shallow in r²SCAN, and may ionise in a larger cell. Its form is of a sort that in HSE06 is almost never as stable as charge +1, except in Ga-rich films with no In.", "r²SCAN": 3.61, "LAK": 3.29, "HSE06": 3.97}, {"member": "cell 2, site 81, O 162 (In4)", "note": "Its form is of a sort that in HSE06 is almost never as stable as charge +1, except in Ga-rich films with no In.", "r²SCAN": 4.42, "LAK": 4.16, "HSE06": 4.63}, {"member": "cell 3, site 108, O 72 (In3)", "note": "Its form is shallow in r²SCAN, and may ionise in a larger cell. Its form is of a sort that in HSE06 is almost never as stable as charge +1, except in Ga-rich films with no In.", "r²SCAN": 4.08, "LAK": 3.75, "HSE06": 4.36}, {"member": "cell 4, site 96, O 131 (In4)", "note": "Its form is shallow in r²SCAN, and may ionise in a larger cell. Its form is of a sort that in HSE06 is almost never as stable as charge +1, except in Ga-rich films with no In.", "r²SCAN": 2.06, "LAK": 1.94, "HSE06": 2.25}, {"member": "cell 5, site 113, O 109 (In3Zn)", "note": "Its form is shallow in r²SCAN, and may ionise in a larger cell. Its form is of a sort that in HSE06 is almost never as stable as charge +1, except in Ga-rich films with no In.", "r²SCAN": 2.74, "LAK": 2.57, "HSE06": 2.79}, {"note": "Its form is shallow in r²SCAN, and may ionise in a larger cell. Its form is of a sort that in HSE06 is almost never as stable as charge +1, except in Ga-rich films with no In.", "r²SCAN": 3.09, "HSE06": 3.33}, {"member": "cell 6, site 100, O 122 (In4)", "note": "Its form is shallow in r²SCAN, and may ionise in a larger cell. Its form is of a sort that in HSE06 is almost never as stable as charge +1, except in Ga-rich films with no In.", "r²SCAN": 2.01, "LAK": 1.87, "HSE06": 2.18}, {"member": "cell 6, site 133, O 118 (In4)", "note": "Its form is shallow in r²SCAN, and may ionise in a larger cell. Its form lies over another that a wider search found at its site. Its form is of a sort that in HSE06 is almost never as stable as charge +1, except in Ga-rich films with no In. Its form relaxes to another structure in HSE06.", "r²SCAN": 0.8, "LAK": 0.71, "HSE06": 0.89}, {"member": "cell 6, site 158, O 139 (In3)", "note": "Its form is shallow in r²SCAN, and may ionise in a larger cell. Its form is of a sort that in HSE06 is almost never as stable as charge +1, except in Ga-rich films with no In.", "r²SCAN": 5.44, "LAK": 4.99, "HSE06": 5.73}, {"note": "Its form is shallow in r²SCAN, and may ionise in a larger cell. Its form lies over another that a wider search found at its site. Its form is of a sort that in HSE06 is almost never as stable as charge +1, except in Ga-rich films with no In. Its form relaxes to another structure in HSE06.", "r²SCAN": 2.63, "LAK": 2.45, "HSE06": 2.76}, {"note": "Its form is of a sort that in HSE06 is almost never as stable as charge +1, except in Ga-rich films with no In. Its form relaxes to another structure in HSE06."}, {"member": "cell 7, site 89, O 83 (In3)", "note": "Its form is of a sort that in HSE06 is almost never as stable as charge +1, except in Ga-rich films with no In.", "r²SCAN": 2.07, "LAK": 1.85, "HSE06": 2.27}]}, {"quantity": "the size of ¹⁷O's C_Q at the most changed O within 4 Å at charge +1, in MHz", "methods_and_checks": ["Plane-wave PAW DFT in VASP 6.6.1, with the potentials In_d, Ga_d_GW, Zn, O and H, at 450 eV, in a periodic amorphous cell of about 72 metal atoms, made self-consistent at the one k-point (¼, ¼, ¼). Each run begins with a rough one in PBEsol, which in a charged cell gives a BRMIX warning, as it starts from neutral atoms. Every run is a single point at a structure that r²SCAN relaxed in our DFT code, in a cell that a learned potential had quenched. A defect's structure is a minimum from a search about one site. It needn't be the lowest there, nor its charge the stable one. The cell has one defect for about 100 O, and a uniform background cancels any charge. Its O are matched to the perfect film's by the least movement, which also names any vacant site, and a distance from the defect is from the nearest of that site and its H. r²SCAN and LAK are meta-GGAs, and HSE06 is a screened hybrid. A quadrupole coupling, as NMR sees it, is C_Q = eQV_zz/h, where V_zz is the largest principal value in size of the electric field gradient at the nucleus, with the atoms at rest and no spin. η is that tensor's asymmetry, from 0 to 1, and near 1 the sign of C_Q means little. Q is 2.85783 for ²H, −25.58 for ¹⁷O, 772 for ¹¹⁵In, 107 for ⁷¹Ga and 122 for ⁶⁷Zn, in mb (Pyykkö, Mol. Phys. 116, 1328, 2018), the last good to 8%. The cores are frozen, so their polarisation is left out. The atoms described are any H, any hydroxyl's O, the nearest metal to any H on metal and, where electrons are trapped, the nearby metal or pair of metals whose spheres gain most s electrons in r²SCAN. Beside an H, those must also match the metals that hold the electrons in our DFT code. If that leaves no O or no metal, the most changed one is added, which is that within 4 Å whose 1s level the defect moves most, up or down. In, Ga and Zn count as bonded to O within 2.65, 2.35 and 2.5 Å, and to H within 2.45, 2.2 and 2.25, and H to O within 1.3. Against PySCF's r²SCAN with all electrons in 11 small molecules, the gradients at In, Ga and Zn were on average 10 to 12% too small with the usual potentials, and 2 to 4% with semicore ones, which free the next s and p shells. With either they were about 4% too small at O, and 3% too large at H. In four cells of amorphous InGaZnO₄, semicore potentials raised In's by 10%, Ga's by 9% and Zn's by 4%. No value here is corrected for that. In five defects' cells with the usual potentials, a cutoff of 600 eV or four k-points moved an element's in r²SCAN by under 1% on average. No larger cell was tried, and no second code has repeated a film. Against seven measured couplings of Zn, Ga and O in crystalline oxides and hydroxides, r²SCAN's median miss was 20%, which misses our bar of 15%, LAK's 20% and HSE06's 18%. r²SCAN's were 20 to 26% too small at three Ga, 43% at the one Zn, and up to 17% too large at three O. With semicore potentials, which we tried afterwards, its median miss was 18%. We found none at In or H, or in a film."], "members": [{"r²SCAN": 1.73, "LAK": 1.71, "HSE06": 1.76}, {"member": "cell 1, site 140, O 121 (In3Zn)", "r²SCAN": 3.09, "LAK": 2.83, "HSE06": 3.28}, {"member": "cell 1, site 151, O 91 (In3Zn)", "r²SCAN": 3.5, "LAK": 3.34, "HSE06": 3.69}, {"r²SCAN": 5.37, "LAK": 4.97, "HSE06": 5.69}, {"member": "cell 2, site 81, O 157 (In4)", "r²SCAN": 1.4, "LAK": 1.34, "HSE06": 1.48}, {"member": "cell 2, site 88, O 82 (In3)", "r²SCAN": 5.74, "LAK": 5.19, "HSE06": 6.07}, {"member": "cell 3, site 108, O 143 (In3Zn)", "r²SCAN": 1.17, "LAK": 1.09, "HSE06": 1.23}, {"member": "cell 3, site 139, O 80 (In2Zn)", "r²SCAN": 4.72, "LAK": 4.3, "HSE06": 4.98}, {"member": "cell 3, site 164, O 90 (In2Zn2)", "r²SCAN": 3.29, "LAK": 3.03, "HSE06": 3.53}, {"member": "cell 4, site 123, O 77 (In4)", "note": "Its form leaves a lasting rearrangement of the film.", "r²SCAN": 2.3, "LAK": 2.19, "HSE06": 2.42}, {"member": "cell 4, site 76, O 141 (In2Zn)", "r²SCAN": 4.16, "LAK": 3.71, "HSE06": 4.42}, {"member": "cell 4, site 96, O 152 (In3Zn)", "r²SCAN": 4.89, "LAK": 4.69, "HSE06": 5.03}, {"r²SCAN": 2.55, "LAK": 2.5, "HSE06": 2.64}, {"member": "cell 5, site 143, O 87 (In4)", "r²SCAN": 1.75, "LAK": 1.69, "HSE06": 1.8}, {"r²SCAN": 1.5, "LAK": 1.35, "HSE06": 1.65}, {"member": "cell 6, site 100, O 122 (In4)", "note": "Its form leaves a lasting rearrangement of the film.", "r²SCAN": 1.75, "LAK": 1.63, "HSE06": 1.91}, {"member": "cell 6, site 133, O 118 (In4)", "note": "Its form leaves a lasting rearrangement of the film.", "r²SCAN": 1.24, "LAK": 1.09, "HSE06": 1.42}, {"member": "cell 6, site 158, O 104 (In4)", "r²SCAN": 1.89, "LAK": 1.76, "HSE06": 2.02}, {"note": "Its form lies over another that a wider search found at its site."}, {"member": "cell 7, site 123, O 115 (In3Zn)", "r²SCAN": 2.54, "LAK": 2.39, "HSE06": 2.63}, {"member": "cell 7, site 89, O 127 (In3Zn)", "r²SCAN": 3.3, "LAK": 3.06, "HSE06": 3.53}]}, {"quantity": "the size of ⁶⁷Zn's C_Q at the nearest metal to an H on metal at charge +1, in MHz", "methods_and_checks": ["Plane-wave PAW DFT in VASP 6.6.1, with the potentials In_d, Ga_d_GW, Zn, O and H, at 450 eV, in a periodic amorphous cell of about 72 metal atoms, made self-consistent at the one k-point (¼, ¼, ¼). Each run begins with a rough one in PBEsol, which in a charged cell gives a BRMIX warning, as it starts from neutral atoms. Every run is a single point at a structure that r²SCAN relaxed in our DFT code, in a cell that a learned potential had quenched. A defect's structure is a minimum from a search about one site. It needn't be the lowest there, nor its charge the stable one. The cell has one defect for about 100 O, and a uniform background cancels any charge. Its O are matched to the perfect film's by the least movement, which also names any vacant site, and a distance from the defect is from the nearest of that site and its H. r²SCAN and LAK are meta-GGAs, and HSE06 is a screened hybrid. A quadrupole coupling, as NMR sees it, is C_Q = eQV_zz/h, where V_zz is the largest principal value in size of the electric field gradient at the nucleus, with the atoms at rest and no spin. η is that tensor's asymmetry, from 0 to 1, and near 1 the sign of C_Q means little. Q is 2.85783 for ²H, −25.58 for ¹⁷O, 772 for ¹¹⁵In, 107 for ⁷¹Ga and 122 for ⁶⁷Zn, in mb (Pyykkö, Mol. Phys. 116, 1328, 2018), the last good to 8%. The cores are frozen, so their polarisation is left out. The atoms described are any H, any hydroxyl's O, the nearest metal to any H on metal and, where electrons are trapped, the nearby metal or pair of metals whose spheres gain most s electrons in r²SCAN. Beside an H, those must also match the metals that hold the electrons in our DFT code. If that leaves no O or no metal, the most changed one is added, which is that within 4 Å whose 1s level the defect moves most, up or down. In, Ga and Zn count as bonded to O within 2.65, 2.35 and 2.5 Å, and to H within 2.45, 2.2 and 2.25, and H to O within 1.3. Against PySCF's r²SCAN with all electrons in 11 small molecules, the gradients at In, Ga and Zn were on average 10 to 12% too small with the usual potentials, and 2 to 4% with semicore ones, which free the next s and p shells. With either they were about 4% too small at O, and 3% too large at H. In four cells of amorphous InGaZnO₄, semicore potentials raised In's by 10%, Ga's by 9% and Zn's by 4%. No value here is corrected for that. In five defects' cells with the usual potentials, a cutoff of 600 eV or four k-points moved an element's in r²SCAN by under 1% on average. No larger cell was tried, and no second code has repeated a film. Against seven measured couplings of Zn, Ga and O in crystalline oxides and hydroxides, r²SCAN's median miss was 20%, which misses our bar of 15%, LAK's 20% and HSE06's 18%. r²SCAN's were 20 to 26% too small at three Ga, 43% at the one Zn, and up to 17% too large at three O. With semicore potentials, which we tried afterwards, its median miss was 18%. We found none at In or H, or in a film."], "members": [{"member": "cell 1, site 151, Zn 68 (3 O and 1 H)", "r²SCAN": 20.6, "LAK": 21.0, "HSE06": 21.0}, {"member": "cell 2, site 88, Zn 64 (3 O and 1 H)", "r²SCAN": 19.3, "LAK": 19.4, "HSE06": 20.3}, {"member": "cell 3, site 164, Zn 60 (4 O and 1 H)", "r²SCAN": 12.6, "LAK": 12.8, "HSE06": 12.9}, {"member": "cell 5, site 143, Zn 67 (3 O and 1 H)", "r²SCAN": 12.8, "LAK": 12.9, "HSE06": 13.3}, {"member": "cell 6, site 100, Zn 69 (3 O and 1 H)", "note": "Its form leaves a lasting rearrangement of the film.", "r²SCAN": 12.8, "LAK": 13.2, "HSE06": 13.4}, {"member": "cell 6, site 133, Zn 63 (4 O and 1 H)", "note": "Its form leaves a lasting rearrangement of the film.", "r²SCAN": 15.0, "LAK": 15.4, "HSE06": 15.4}, {"member": "cell 6, site 158, Zn 61 (3 O and 1 H)", "r²SCAN": 20.0, "LAK": 20.1, "HSE06": 20.4}], "agreement": {"margin": 0.2, "all methods": {"on_each_member's_sign": {"agree": 7, "disagree": 0}, "on_each_pair's_order": {"agree": 17, "disagree": 0, "too_close_to_tell": 4}}, "LAK against r²SCAN": {"on_each_member's_sign": {"agree": 7, "disagree": 0}, "on_each_pair's_order": {"agree": 18, "disagree": 0, "too_close_to_tell": 3}, "mean_difference": 0.243, "mean_absolute_difference_as_percent_of_the_mean_size": 1.5, "mean_absolute_difference_in_changes_between_members_as_percent_of_their_mean_size": 4.0}, "HSE06 against r²SCAN": {"on_each_member's_sign": {"agree": 7, "disagree": 0}, "on_each_pair's_order": {"agree": 17, "disagree": 0, "too_close_to_tell": 4}, "mean_difference": 0.514, "mean_absolute_difference_as_percent_of_the_mean_size": 3.2, "mean_absolute_difference_in_changes_between_members_as_percent_of_their_mean_size": 5.8}}}, {"quantity": "the size of ⁶⁷Zn's C_Q at the nearest metal to an H on metal at charge −1 (with two electrons trapped on metals), in MHz", "methods_and_checks": ["Plane-wave PAW DFT in VASP 6.6.1, with the potentials In_d, Ga_d_GW, Zn, O and H, at 450 eV, in a periodic amorphous cell of about 72 metal atoms, made self-consistent at the one k-point (¼, ¼, ¼). Each run begins with a rough one in PBEsol, which in a charged cell gives a BRMIX warning, as it starts from neutral atoms. Every run is a single point at a structure that r²SCAN relaxed in our DFT code, in a cell that a learned potential had quenched. A defect's structure is a minimum from a search about one site. It needn't be the lowest there, nor its charge the stable one. The cell has one defect for about 100 O, and a uniform background cancels any charge. Its O are matched to the perfect film's by the least movement, which also names any vacant site, and a distance from the defect is from the nearest of that site and its H. r²SCAN and LAK are meta-GGAs, and HSE06 is a screened hybrid. A quadrupole coupling, as NMR sees it, is C_Q = eQV_zz/h, where V_zz is the largest principal value in size of the electric field gradient at the nucleus, with the atoms at rest and no spin. η is that tensor's asymmetry, from 0 to 1, and near 1 the sign of C_Q means little. Q is 2.85783 for ²H, −25.58 for ¹⁷O, 772 for ¹¹⁵In, 107 for ⁷¹Ga and 122 for ⁶⁷Zn, in mb (Pyykkö, Mol. Phys. 116, 1328, 2018), the last good to 8%. The cores are frozen, so their polarisation is left out. The atoms described are any H, any hydroxyl's O, the nearest metal to any H on metal and, where electrons are trapped, the nearby metal or pair of metals whose spheres gain most s electrons in r²SCAN. Beside an H, those must also match the metals that hold the electrons in our DFT code. If that leaves no O or no metal, the most changed one is added, which is that within 4 Å whose 1s level the defect moves most, up or down. In, Ga and Zn count as bonded to O within 2.65, 2.35 and 2.5 Å, and to H within 2.45, 2.2 and 2.25, and H to O within 1.3. Against PySCF's r²SCAN with all electrons in 11 small molecules, the gradients at In, Ga and Zn were on average 10 to 12% too small with the usual potentials, and 2 to 4% with semicore ones, which free the next s and p shells. With either they were about 4% too small at O, and 3% too large at H. In four cells of amorphous InGaZnO₄, semicore potentials raised In's by 10%, Ga's by 9% and Zn's by 4%. No value here is corrected for that. In five defects' cells with the usual potentials, a cutoff of 600 eV or four k-points moved an element's in r²SCAN by under 1% on average. No larger cell was tried, and no second code has repeated a film. Against seven measured couplings of Zn, Ga and O in crystalline oxides and hydroxides, r²SCAN's median miss was 20%, which misses our bar of 15%, LAK's 20% and HSE06's 18%. r²SCAN's were 20 to 26% too small at three Ga, 43% at the one Zn, and up to 17% too large at three O. With semicore potentials, which we tried afterwards, its median miss was 18%. We found none at In or H, or in a film."], "members": [{"member": "cell 6, site 133, Zn 63 (4 O and 1 H)", "note": "Its form is shallow in r²SCAN, and may ionise in a larger cell. Its form lies over another that a wider search found at its site. Its form is of a sort that in HSE06 is almost never as stable as charge +1, except in Ga-rich films with no In. Its form relaxes to another structure in HSE06.", "r²SCAN": 22.3, "LAK": 22.8, "HSE06": 23.0}, {"member": "cell 6, site 158, Zn 62 (2 O and 1 H)", "note": "Its form is shallow in r²SCAN, and may ionise in a larger cell. Its form is of a sort that in HSE06 is almost never as stable as charge +1, except in Ga-rich films with no In.", "r²SCAN": 8.5, "LAK": 7.9, "HSE06": 8.5}], "agreement": {"margin": 0.2, "all methods": {"on_each_member's_sign": {"agree": 2, "disagree": 0}, "on_each_pair's_order": {"agree": 1, "disagree": 0}}, "LAK against r²SCAN": {"on_each_member's_sign": {"agree": 2, "disagree": 0}, "on_each_pair's_order": {"agree": 1, "disagree": 0}, "mean_difference": -0.05, "mean_absolute_difference_as_percent_of_the_mean_size": 3.6, "mean_absolute_difference_in_changes_between_members_as_percent_of_their_mean_size": 8.0}, "HSE06 against r²SCAN": {"on_each_member's_sign": {"agree": 2, "disagree": 0}, "on_each_pair's_order": {"agree": 1, "disagree": 0}, "mean_difference": 0.35, "mean_absolute_difference_as_percent_of_the_mean_size": 2.3, "mean_absolute_difference_in_changes_between_members_as_percent_of_their_mean_size": 5.1}}}]}